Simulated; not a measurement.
{"formula": "SbSI", "space_group": "Pnma", "property": "the electronic and static permittivities, Born charges and optical vibrations at Γ", "method": {"name": "the dielectric response, starting from the crystal as relaxed in BLYP", "program": "our DFT code", "run_in": "BLYP", "as_run": ["Our DFT code calculated the response to a field and the vibrations at Γ by perturbation theory in BLYP, for the relaxed crystal."], "by_quantity": ["birefringence: BLYP, of the electrons alone, at long wavelengths; in size", "refractive index: BLYP, of the electrons alone, at long wavelengths"], "in_general": "Perturbation theory gives the electronic permittivity and, except in most magnets, the Born charges. Where it can't take the ground state's functional, another stands in. Harmonic vibrations give the ions' part. Against measurements, r²SCAN's electronic permittivity was typically 5% off (HSE06's 2%), at worst 31% high or 66% low, and the top frequency 3%. Across 120 crystals, r²SCAN's static permittivity was typically 4% off below 20, and 21% above. Our DFT code gives the electrons' response and force constants. A repeat uses VASP. Our own scripts take slopes where runs give only forces or Berry phases, impose symmetry and sum rules, find the modes, and apply Gonze and Lee's formulas."}, "notes": ["Our DFT code calculated the response to a field and the vibrations at Γ by perturbation theory in BLYP, for the relaxed crystal."], "caution": "Some of these results are doubtful; see the notes after them.", "structure": {"cell": {"a": 12.086, "b": 4.291, "c": 13.047}, "sites": [["Sb", "4c", 0.0338, 0.25, 0.1194], ["S", "4c", 0.3775, 0.25, 0.5046], ["I", "4c", 0.0854, 0.25, 0.7418]], "relaxed_in": "BLYP", "starting_structure": "a measured one from the Crystallography Open Database"}, "values": {"electronic_permittivity": 4.4, "static_permittivity": null, "refractive_index": 2.097, "birefringence": 1.183, "lowest_optical_vibration_at_Γ_in_cm⁻¹": -34, "highest_vibration_at_Γ_without_the_longitudinal_shift_in_cm⁻¹": 323, "highest_vibration_at_Γ_with_the_longitudinal_shift_in_cm⁻¹": 324}, "notes_on_the_results": {"notes": ["Electronic permittivity ε∞, with the ions held: 2.41 along a, 7.49 along b and 3.30 along c, with a mean of 4.40. Well below the gap and above the vibrations, the mean gives a refractive index of 2.097, and the birefringence is 1.183.", "Born charges in e, as means over directions: Sb +3.20 (principal values +0.77, +2.08 and +6.74), S −1.70 (principal values −3.64, −1.17 and −0.29), I −1.50 (principal values −3.11, −1.23 and −0.17).", "The static permittivity is too unsure to count as a result. A vibration at Γ is imaginary, at 34i cm⁻¹, so in BLYP the crystal would distort, unless zero-point motion or heat holds it. The ions' response holds only at a minimum. Moving the atoms along the vibration at 34i cm⁻¹ would lower the space group to Pna2_1. From the electrons and the real vibrations alone, the static permittivity would be 3.85 along a, 11.7 along b and 4.15 along c, with a mean of 6.58.", "Optical vibrations at Γ, without the longitudinal shift, run from 34i to 323 cm⁻¹, and number 33. Other imaginary ones lie at 32i, 30i and 28i cm⁻¹, among others. The lowest one's kinetic energy is 56% Sb and 38% I, and the highest one's 78% S and 22% Sb. With the field that a long polar wave brings, the highest frequency in any direction is 324 cm⁻¹."], "on_the_method": {"caveats": ["The static permittivity is too unsure to count as a result. A vibration at Γ is imaginary, at 34i cm⁻¹, so in BLYP the crystal would distort, unless zero-point motion or heat holds it.", "Other imaginary ones lie at 32i, 30i and 28i cm⁻¹, among others.", "Its layers, chains or molecules are all but unbound in this functional, so its volume probably depends on where the relaxation stopped."]}}, "run_times": {"this_calculation": ["Our DFT code, BLYP DFPT Γ-point phonons, permittivity and Born charges with their ground state (12 atoms, 24 k-points, 128-point k-mesh for the field's response in a reduced basis): 6.8 min on 16 vCPUs (AMD EPYC).", "Our DFT code, BLYP DFPT Γ-point phonons with their ground state (12 atoms, 90 k-points): 2.6 min on 16 vCPUs (AMD EPYC).", "Together these used 2.5 vCPU-hours."]}}